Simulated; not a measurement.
{"formula": "CuInF6", "space_group": "R-3", "property": "lattice thermal conductivity", "of": {"temperature_K": 300}, "method": {"name": "the phonons' Boltzmann equation with three-phonon, four-phonon and isotope scattering but none by spins, and wave-like tunnelling between branches, on forces from r²SCAN", "program": "The DFT code, phono3py 4.13 and FourPhonon 1.3, with our own scripts for the force constants", "known_error": "In our test of r²SCAN near 300 K on 44 crystals that are bonded in three dimensions, it lay typically 13% above single crystals' measured values and 50% above polycrystals', and one in ten was off by a factor of 2. None of those was a metal or a magnet, or held hydrogen."}, "notes": ["The crystal is taken as perfectly ordered, and any mixing of its elements on one kind of site, as in a solid solution, would usually lower the conductivity, and greatly if their masses differ widely.", "The conductivity is a mean over directions, for the perfect lattice as it is at 0 K, whether or not that survives to this temperature.", "The force constants were fitted to the forces in 84 randomly displaced supercells, with Born charges found by perturbation theory with PBEsol+U, on the crystal as relaxed in that, with a U of 7 eV on Cu.", "The forces are those of the antiferromagnetic state that was calculated, at 0 K. Heat that the spins carry is left out, and so is their scattering of phonons. That scattering would lower the lattice's part, above all where the spins are disordered. In our test at 300 K, MnF₂, MnO and MnTe, and NiO and Fe₂O₃ with a U, came out at 0.7 to 1.4 times their measured conductivities, but Cr₂O₃ at 3.4 times.", "The strongest bonds set the cubic forces' share, which says little of a loosely held atom.", "The carriers' medians are weighted by the heat that each mode carries, and that of the free path needn't be the product of the other two. These medians follow whichever modes still carry the heat, so more scattering can raise them.", "Branches are counted from the lowest at each wavevector.", "The phonons' mesh has 1,089 wavevectors, and a listed mode's share of the heat is that of all its equivalent wavevectors together. The modes nearest Γ also stand for the longer waves that the mesh misses, so their shares, and those of the lowest frequencies, depend on the mesh.", "Tunnelling between branches is in the conductivity, and is left out of the shares of the heat and of the medians.", "The heat capacity and the diffusivity too are the vibrations' alone.", "Wavevectors q are in the reciprocal axes of the conventional cell.", "The remaining notes are on the crystal's structure and ground state.", "r²SCAN can choose the wrong magnetic order, or give one to a crystal that really has none."], "caution": "The crystal's structure or ground state is in some doubt; see the notes after the results.", "values": {"conductivity_W_per_m_K": 7.2, "conductivity_by_axis_W_per_m_K": {"a": 6.3, "b": 6.3, "c": 9.0}, "isotopically_pure_conductivity_W_per_m_K": 7.2, "conductivity_in_100_nm_grains_W_per_m_K": 4.9, "conductivity_by_axis_within_one_100_nm_grain_W_per_m_K": {"a": 4.3, "b": 4.3, "c": 5.9}, "frequency_below_which_heat_is_carried_in_100_nm_grains_cm-1": {"50%": 64, "90%": 168}, "percent_of_heat_by_the_lowest_three_branches_in_100_nm_grains": 84, "lattice_thermal_diffusivity_mm2_per_s": 2.6, "isochoric_heat_capacity_MJ_per_m3_K": 2.76, "heat_carriers": {"median_free_path_nm": 36, "median_speed_km_per_s": 3.2, "median_lifetime_ps": 12, "percent_of_heat_capacity_that_carries_half_the_heat": 1.1}, "frequency_below_which_heat_is_carried_cm-1": {"50%": 52, "90%": 135}, "percent_of_heat_by_frequency_cm-1": {"0 to 25": 16, "25 to 50": 32, "50 to 75": 25, "75 to 100": 14, "100 to 125": 1, "125 to 150": 2, "150 to 175": 2, "175 to 200": 0, "200 to 225": 1, "225 to 250": 0, "over 250": 5}, "percent_of_heat_by_branch": {"1": 35, "2": 37, "3": 18, "4": 1, "5": 1, "6": 2, "7 to 24": 8}, "modes_that_carry_the_most_heat": [{"branch": 2, "at": "q = (1/11, 0, 0)", "equivalent_wavevectors": 6, "frequency_cm-1": 21, "speed_km_per_s": 4.5, "lifetime_ps": 68, "percent_of_heat": 7.4}, {"branch": 1, "at": "q = (1/11, 0, 0)", "equivalent_wavevectors": 6, "frequency_cm-1": 17, "speed_km_per_s": 3.8, "lifetime_ps": 66, "percent_of_heat": 5.0}, {"branch": 3, "at": "q = (1/11, 0, 0)", "equivalent_wavevectors": 6, "frequency_cm-1": 29, "speed_km_per_s": 5.0, "lifetime_ps": 28, "percent_of_heat": 3.8}, {"branch": 2, "at": "q = (0, 1/11, 1/3)", "equivalent_wavevectors": 6, "frequency_cm-1": 26, "speed_km_per_s": 3.6, "lifetime_ps": 47, "percent_of_heat": 3.3}, {"branch": 3, "at": "q = (0, 0, 1/3)", "equivalent_wavevectors": 2, "frequency_cm-1": 37, "speed_km_per_s": 4.5, "lifetime_ps": 32, "percent_of_heat": 1.6}, {"branch": 1, "at": "q = (0, 1/11, 1/3)", "equivalent_wavevectors": 6, "frequency_cm-1": 22, "speed_km_per_s": 2.5, "lifetime_ps": 45, "percent_of_heat": 1.5}, {"branch": 3, "at": "q = (1/11, 0, 1/3)", "equivalent_wavevectors": 6, "frequency_cm-1": 48, "speed_km_per_s": 4.6, "lifetime_ps": 13, "percent_of_heat": 1.4}, {"branch": 2, "at": "q = (2/11, 0, 0)", "equivalent_wavevectors": 6, "frequency_cm-1": 41, "speed_km_per_s": 4.3, "lifetime_ps": 17, "percent_of_heat": 1.3}], "heat_capacity_weighted_anharmonic_linewidth_percent_of_frequency": 2.5, "cubic_forces_at_classical_thermal_displacements_percent_of_harmonic": 20, "four_phonon_percent_of_heat_carrying_phonons_scattering": 9, "tunnelling_percent_of_conductivity": 4}, "structure": {"cell": {"a": 5.01, "c": 13.77}, "sites": [["Cu", "3a", 0, 0, 0], ["In", "3b", 0, 0, 0.5], ["F", "18f", 0.0216, 0.3663, 0.7462]], "relaxed_in": "r²SCAN", "starting_structure": "a calculated one, made by putting other elements into a structure from the Materials Project or the Crystallography Open Database and relaxing it with the learned potential PET-OMat"}, "ground_state": {"method": "r²SCAN", "program": "dft", "energy_above_hull_meV_per_atom": 9, "magnetic_order": "antiferromagnetic"}, "notes_on_the_results": {"notes": ["The conductivity would be 10% higher without four-phonon scattering, and unchanged in the relaxation-time approximation.", "Our own correction for the longest sound waves, which phono3py's mesh samples poorly, gives 12% of the conductivity.", "The grains' walls are taken to scatter every phonon. The conductivity in grains includes 0.29 W/(m K) of tunnelling, which was calculated again with the walls' scattering added to the modes' widths. The values by axis within one grain include tunnelling.", "Tunnelling isn't calculated again for the mean values without four-phonon scattering and with one isotope of each element, but is held at 0.29 W/(m K).", "By the fitted force constants, the lowest optical mode at Γ is 144 cm⁻¹, with 100% of its kinetic energy on F; and the lowest mode of the waves that double the cell, at q = (0, 1/2, 1), is 63 cm⁻¹, moving the atoms mostly perpendicular to c, with 46% of its kinetic energy on In, 31% on F and 23% on Cu. A mode can be low because its atoms are heavy, so these shares needn't show which atom is held most loosely.", "A separate calculation of its harmonic spectrum, by frozen waves, found no imaginary mode at its own wavevectors.", "The remaining notes are on the crystal's structure and ground state.", "Without a U, the gap in r²SCAN of a compound with moments on an open d shell can be several times too narrow."]}, "run_times": {"this_property": ["Drawing of randomly displaced supercells: 2 s on 4 vCPUs (Intel Xeon).", "r²SCAN single point, 88 runs (spin-polarised): from 10 s (48 atoms, 2×2×2 k-mesh) to 43 s (80 atoms, 2×2×2 k-mesh) on 16 vCPUs, summing to 28 min.", "PBEsol+U single point (16 atoms, 49 k-points, spin-polarised): 9 s on 4 vCPUs (AMD EPYC).", "PBEsol+U single point (16 atoms, 242 k-points, spin-polarised): 9 s on 16 vCPUs (AMD EPYC).", "PBEsol+U relaxation (16 atoms, 49 k-points, spin-polarised, 7 steps): 10 s on 16 vCPUs (AMD EPYC).", "PBEsol+U single point with band energies, 2 runs (16 atoms, 242 k-points, spin-polarised): 9 s (bands at 14 k-points) and 12 s (bands at 48 k-points) on 16 vCPUs (AMD EPYC).", "PBEsol+U DFPT permittivity and Born charges with their ground state (16 atoms, 81 k-points, further k-points of its own for the field's response, spin-polarised): 26 s on 16 vCPUs (AMD EPYC).", "phono3py and FourPhonon, phonon Boltzmann transport with three-phonon scattering and randomly sampled four-phonon processes, after a fit of force constants to given forces (8 atoms, 1,089 three-phonon q-points): 5.5 min on 16 vCPUs (AMD EPYC).", "Together these used 9.2 vCPU-hours."]}}